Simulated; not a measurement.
{"formula": "Y2AtBr2", "space_group": "C2/m", "property": "electric field gradients and quadrupole couplings", "method": {"name": "r²SCAN+rVV10", "program": "dft", "known_error": "In our tests on 74 crystals, 83 quadrupole couplings of various elements lay typically 10% from the measured ones, and within 25% four times in five, though small ones can be far off."}, "notes": ["The gradients are for atoms at rest. Vzz is the tensor's principal value of largest size. A coupling is the size of eQVzz/h, for the isotope's tabulated quadrupole moment Q (Stone, IAEA, INDC(NDS)-0833, 2021). A site's number counts its element's sites in the structure's order.", "Spin–orbit coupling is left out, which can move the gradients at and beside At. In our tests it moved some heavy elements' by next to nothing, and Bi's in Bi₂Se₃ by over half.", "We haven't compared a gradient at At with measurement, so the known error doesn't cover it.", "The remaining notes are on the crystal's structure and ground state.", "Nearly all the compounds of At from which the hull is built are copies of like elements' compounds, so a missing competing phase is likelier than usual.", "Spin–orbit coupling, left out unless a result names it, is strong in At. In our r²SCAN tests it raised four astatides' formation energies by 0.2 eV per At atom, lowered KAtF₄'s by as much, and narrowed the astatides' gaps by up to 0.9 eV."], "caution": "The crystal's structure or ground state is in some doubt; see the notes after the results.", "values": {"sites": {"Y1": {"Vzz_1e21_V_per_m2": -1.41, "asymmetry": 0.71}, "Y2": {"Vzz_1e21_V_per_m2": 3.77, "asymmetry": 0.45}, "At": {"Vzz_1e21_V_per_m2": 33.4, "asymmetry": 0.01}, "Br1": {"Vzz_1e21_V_per_m2": -7.53, "asymmetry": 0.69, "Vzz_axis": "at 68° to its shortest bond (to Y)", "isotope": "79Br", "quadrupole_coupling_size_MHz": 56.2, "highest_NQR_line_MHz": 30.2}, "Br2": {"Vzz_1e21_V_per_m2": -5.7, "asymmetry": 0.68, "Vzz_axis": "at 64° to its shortest bond (to Y)", "isotope": "79Br", "quadrupole_coupling_size_MHz": 42.5, "highest_NQR_line_MHz": 22.8}}}, "structure": {"cell": {"a": 17.406, "b": 3.973, "c": 10.921, "beta": 120.79}, "sites": [["Y", "4i", 0.0772, 0, 0.4578], ["Y", "4i", 0.3668, 0, 0.2126], ["At", "4i", 0.4499, 0, 0.7885], ["Br", "4i", 0.1682, 0, 0.0122], ["Br", "4i", 0.2848, 0, 0.3834]], "relaxed_in": "r²SCAN+rVV10", "starting_structure": "a guess, made by putting other elements into another crystal's structure, with its cell estimated from like compounds, by learned potentials and a fit to DFT's volumes"}, "ground_state": {"method": "r²SCAN+rVV10", "program": "dft", "energy_above_hull_meV_per_atom": 21, "magnetic_order": "none"}, "notes_on_the_results": {"notes": ["By Löwdin's projections, Br1's p orbital along the axis of Vzz holds 1.86 electrons, and the two across it 1.79 each on average; Br2's p orbital along the axis of Vzz holds 1.81 electrons, and the two across it 1.78 each on average. These counts move charge from anions to cations, so they compare only between sites with like neighbours, and to about 0.03 electron. In our tests an imbalance of under 0.2 electron followed the gradient poorly.", "The remaining notes are on the crystal's structure and ground state.", "At its size, the gap in r²SCAN+rVV10 is typically 20 to 40% too narrow, by our tests, and can be under half the real one."]}, "run_times": {"this_property": ["r²SCAN+rVV10 single point with electric field gradients (10 atoms, 120 k-points): 14 s on 16 vCPUs (Intel Xeon).", "r²SCAN+rVV10 single point (10 atoms, 120 k-points): 20 s on 16 vCPUs (Intel Xeon).", "Together these used 9.1 vCPU-minutes."]}}